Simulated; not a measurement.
{"formula": "LaCrGeO5", "space_group": "Pbam", "property": "dielectric response", "method": {"name": "r²SCAN+U (U = 1 eV on Cr) finite displacements for the vibrations and the Born charges, by forces and Berry phases, and HSE06 perturbation theory for the electronic permittivity, at 0 K, in its magnetic order", "program": "dft", "known_error": "In our tests of this method on magnetic insulators in which HSE06 gave a value, most of them with a U, the electronic permittivity was typically 5% from the measured one (12 crystals, whose mean errors reached 10%), and the static one typically 7% (15, many measured at room temperature, whose mean errors reached 21%)."}, "notes": ["Perturbation theory here doesn't take r²SCAN with spin, so the electronic permittivity is HSE06's, on the same structure.", "The indices and the reflectance, at normal incidence, hold well below the gap and above the vibrations, and the polarisability is by Clausius and Mossotti's relation. A single permittivity is a mean over directions, and the single index and the reflectance follow from the mean electronic permittivity. The principal indices are listed lowest first, and the birefringence is their spread.", "Tensors have x along a and y in the plane of a and b, and a Born tensor is that of the atom at its site's listed position, with a row for each direction of the field. An element's sites are numbered in the structure's order.", "The listed frequencies are harmonic, at Γ and transverse, with each degenerate set given once. Stability away from Γ wasn't calculated.", "The remaining notes are on the crystal's structure and ground state.", "In our tests on oxides, the gap in r²SCAN with a U missed measured ones by 0.5 eV on average, and was about as often too wide as too narrow.", "r²SCAN+U can choose the wrong magnetic order, or give one to a crystal that really has none."], "caution": "The crystal's structure or ground state is in some doubt; see the notes after the results.", "structure": {"cell": {"a": 7.658, "b": 8.616, "c": 5.8}, "sites": [["La", "4g", 0.1476, 0.3249, 0], ["Cr", "4e", 0, 0, 0.2591], ["Ge", "4h", 0.1132, 0.6412, 0.5], ["O", "4f", 0, 0.5, 0.2949], ["O", "4g", 0.1573, 0.0499, 0], ["O", "4h", 0.168, 0.0729, 0.5], ["O", "8i", 0.0987, 0.7826, 0.2635]], "relaxed_in": "r²SCAN+U (U = 1 eV on Cr)", "starting_structure": "a guess, made by putting other elements into another crystal's structure, and relaxing or resizing it with learned potentials"}, "values": {"static_permittivity": 12.3, "electronic_permittivity": 4.1, "ionic_permittivity": 8.16, "refractive_index": 2.03, "principal_refractive_indices": [1.978, 2.044, 2.055], "birefringence": 0.078, "reflectance_below_the_gap": 0.115, "electronic_polarisability_Å3_per_formula_unit": 11.6, "static_permittivity_tensor": [[11.8, 0, 0], [0, 12.9, 0], [0, 0, 12.1]], "electronic_permittivity_tensor": [[3.91, 0, 0], [0, 4.23, 0], [0, 0, 4.18]], "born_charges_e": [{"site": "La", "mean": 4.22, "tensor": [[4.45, 0.67, 0], [0.3, 4.48, 0], [0, 0, 3.74]]}, {"site": "Cr", "mean": 3.0, "tensor": [[2.51, -0.1, 0], [-0.18, 3.02, 0], [0, 0, 3.46]]}, {"site": "Ge", "mean": 3.96, "tensor": [[3.58, -0.02, 0], [0.11, 4.28, 0], [0, 0, 4.01]]}, {"site": "O1", "mean": -2.26, "tensor": [[-1.81, -0.19, 0], [-0.13, -2.49, 0], [0, 0, -2.47]]}, {"site": "O2", "mean": -2.32, "tensor": [[-1.99, 0.05, 0], [0.18, -2.62, 0], [0, 0, -2.35]]}, {"site": "O3", "mean": -2.11, "tensor": [[-2.81, -0.74, 0], [-0.69, -1.42, 0], [0, 0, -2.1]]}, {"site": "O4", "mean": -2.25, "tensor": [[-1.96, 0.22, -0.05], [0.24, -2.63, 0.43], [0.07, 0.39, -2.15]]}], "infrared_active_frequencies_cm-1": [112, 123, 148, 150, 156, 169, 170, 207, 216, 243, 268, 281, 309, 316, 336, 347, 366, 375, 395, 420, 445, 446, 453, 460, 483, 494, 504, 547, 550, 561, 609, 628, 662, 666, 757, 760], "permittivity_that_each_adds": [0.14, 0.22, 0.93, 0.39, 0.4, 0.49, 0.15, 0.02, 0.04, 0.3, 0.01, 0.14, 0.01, 0.0, 0.51, 0.19, 0.53, 0.01, 0.37, 0.11, 0.14, 1.12, 0.0, 0.33, 0.98, 0.06, 0.04, 0.1, 0.0, 0.03, 0.05, 0.08, 0.08, 0.09, 0.01, 0.08], "other_optical_frequencies_cm-1": [91, 104, 116, 120, 141, 150, 165, 187, 187, 190, 199, 205, 207, 220, 233, 237, 258, 268, 270, 270, 288, 301, 303, 328, 329, 334, 350, 365, 393, 394, 395, 406, 412, 416, 439, 439, 444, 453, 459, 482, 484, 486, 502, 502, 525, 525, 539, 555, 638, 641, 644, 662, 686, 689, 711, 780, 793], "highest_polar_longitudinal_frequency_cm-1": 810}, "ground_state": {"method": "r²SCAN+U", "program": "dft", "energy_above_hull_meV_per_atom": 0, "magnetic_order": "antiferromagnetic"}, "notes_on_the_results": {"notes": ["Of the 8.16 that the ions add to the mean permittivity, 1.12 comes from the vibration at 446 cm⁻¹ (kinetic energy 80% O and 17% Cr), 0.98 from that at 483 cm⁻¹ (64% O and 32% Cr) and 0.93 from that at 148 cm⁻¹ (39% Cr, 38% La and 23% O). The lowest vibration that adds 0.1 or more is at 112 cm⁻¹ (39% La, 35% O and 18% Cr), and adds 0.14. The polar vibrations' mean frequency, weighted by what each adds and taken over inverse squares, is 226 cm⁻¹.", "The lowest optical vibration's kinetic energy is 75% La, 12% Ge and 10% O, and the highest one's 92% O.", "The structure's symmetry forbids piezoelectricity.", "For comparison, the crystal was relaxed again and calculated wholly in PBEsol, with a U of 2.8 eV on Cr. Its volume there is 0.9% smaller. Its gap on the k-mesh is then 2.32 eV. That gives a mean electronic permittivity of 4.82 and a static one of 13.2, with the lowest vibration at 89 cm⁻¹. That relaxation, and any run in PBEsol with phonons or Berry phases, count in this record's times, but not in its values.", "The remaining notes are on the crystal's structure and ground state.", "In rougher runs, whose k-points may differ, another magnetic order lies only 2.0 meV per Cr above the one that is given, and has a gap in r²SCAN+U that is about 0.4 eV wider."]}, "run_times": {"this_property": ["r²SCAN+U finite-difference Γ-point phonons with their ground state (64 atoms, 24 k-points, spin-polarised): 30 min on 16 vCPUs (Intel Xeon).", "r²SCAN+U single point with Berry-phase polarisation, 29 runs (64 atoms, 48 k-points, spin-polarised): 75 s to 8.5 min each on 16 vCPUs, summing to 1.9 h.", "HSE06 single point (64 atoms, 8 k-points, spin-polarised): 6.0 min on 16 vCPUs (Intel Xeon).", "HSE06 DFPT permittivity and Born charges with their ground state (64 atoms, 8 k-points, further k-points of its own for the field's response, spin-polarised): 19 min on 32 vCPUs (Intel Xeon).", "PBEsol+U single point, 2 runs (64 atoms, spin-polarised): 22 s (18 k-points) and 22 s (72 k-points) on 16 vCPUs.", "PBEsol+U relaxation (64 atoms, 18 k-points, spin-polarised, 6 steps): 39 s on 16 vCPUs (Intel Xeon).", "PBEsol+U single point with band energies, 2 runs (64 atoms, 72 k-points, spin-polarised): 83 s (bands at 16 k-points) and 2.2 min (bands at 45 k-points) on 16 vCPUs (Intel Xeon).", "PBEsol+U DFPT Γ-point phonons, permittivity and Born charges with their ground state (64 atoms, 24 k-points, further k-points of its own for the field's response, spin-polarised): 18 min on 16 vCPUs (Intel Xeon).", "Together these used 56 vCPU-hours."]}}